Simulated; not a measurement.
{"material": "amorphous Ta₀.₆Ga₀.₄O₂.₁ on 4H-SiC", "family": "amorphous insulators on GaN and silicon carbide", "design": {"channel": "4H-SiC", "host": "Ta", "guest": "Ga", "share": 0.4, "nitrogen": 0}, "what": "one cell of amorphous Ta₀.₆Ga₀.₄O₂.₁", "formula": "Ga14Ta20O71", "method": "Quenched from the melt with the learned potential PET-MAD, which also gave the vibrations, and relaxed with its cell in r²SCAN (our DFT code). The gap with vibrations is from one snapshot, so its difference from the gap at rest is noisy. A gap is at Γ. It passes over one filled level for every 20 anions, and up to as many empty ones that are spread over fewer than ten atoms. The optical permittivity is from r²SCAN in VASP.", "check_against_measurements": {"summary": "Barriers for holes were compared with 18 photoemission values from three groups, mostly of simple oxides on GaN. A change of insulator within one group's values was 0.63 eV off, against 1.03 eV for predicting no change, but among the metal oxides alone it was hardly better than predicting no change. Barriers for electrons failed the same check (1.6 eV off, no better than no change), and oxynitrides, the interface's own dipole and the other properties are unchecked.", "properties": {"barrier for holes": {"bar": "missed, with an error in a change of 0.63 eV, where 0.5 was allowed and predicting no change gives 1.03", "least_change_taken_as_resolved": "0.65 eV"}}, "failed": {"barrier for electrons": "an error in a change of 1.63 eV, against a bar of 0.50 and 1.60 for predicting no change"}}, "known_limit": "Against 12 measured cases on GaN and SiC, ten of this method's conduction edges were within about 0.8 eV, as often high as low. MgO's was about 3 eV too low, and that of an oxide of Al and Ti 1.5 eV too high. So a change in the barrier for electrons between insulators was no better than predicting none.", "caveats": ["By our own rule, a cell is partly crystallised if its cations' strongest Bragg peak is over half a perfect crystal's. Glassy ones have 0.15 to 0.4 of it, and some lie between.", "The hybrid's gaps of these glasses can miss those of real films by about 2 eV either way. Silica's is 9.9 eV against a measured 8.9 (Afanas'ev and Stesmans, 2000), and MgO's barriers on GaN are 2.3 eV for holes and 0.1 for electrons, against a measured 1.2 and 2.8 (Supardan and colleagues, 2019)."], "quench_ps": 14.4, "partly_crystallised": false, "density_g_cm3": 6.351, "optical_permittivity_zz": 3.713, "gap_ev": {"r2scan": 4.048, "hse06": 5.149, "dielectric_dependent_pbe0": 6.099, "dielectric_dependent_pbe0_with_vibrations": 5.861}, "cations": {"Ga": {"anions_around": 4.643, "median_bond_angstrom": 1.9}, "Ta": {"anions_around": 5.55, "median_bond_angstrom": 1.948}}, "largest_force_left_ev_angstrom": 0.029, "structure_from_learned_potential": {"lattice_angstrom": [[11.473, 0.0, 0.0], [0.0, 11.473, 0.0], [0.0, 0.0, 11.473]], "sites_fractional": [["O", 0.508, 0.2024, 0.5546], ["Ga", 0.0703, 0.2057, 0.3326], ["Ta", 0.8849, 0.5281, 0.9615], ["O", 0.0061, 0.1891, 0.5871], ["Ga", 0.3703, 0.916, 0.3753], ["Ga", 0.9738, 0.4556, 0.3515], ["O", 0.7414, 0.6452, 0.901], ["O", 0.6713, 0.1665, 0.8514], ["O", 0.5735, 0.2194, 0.0408], ["O", 0.4471, 0.1529, 0.7897], ["O", 0.3827, 0.9171, 0.7312], ["O", 0.7843, 0.4202, 0.8919], ["O", 0.9469, 0.0956, 0.2671], ["Ta", 0.64, 0.7791, 0.9882], ["O", 0.8552, 0.2734, 0.7198], ["Ta", 0.0993, 0.0724, 0.9202], ["Ga", 0.8753, 0.7176, 0.4344], ["Ta", 0.1246, 0.0808, 0.5941], ["Ga", 0.2712, 0.0798, 0.1651], ["Ga", 0.6364, 0.8306, 0.3466], ["O", 0.768, 0.7543, 0.3046], ["O", 0.6422, 0.7032, 0.1229], ["O", 0.9232, 0.881, 0.4133], ["O", 0.8237, 0.5362, 0.109], ["O", 0.5006, 0.8865, 0.2766], ["Ga", 0.4538, 0.779, 0.7608], ["Ta", 0.3852, 0.4725, 0.9959], ["O", 0.4333, 0.1092, 0.1737], ["O", 0.7164, 0.9946, 0.2084], ["O", 0.5472, 0.7295, 0.4353], ["O", 0.1113, 0.229, 0.968], ["O", 0.1635, 0.4686, 0.6358], ["O", 0.1349, 0.0814, 0.7654], ["O", 0.9725, 0.6805, 0.9955], ["O", 0.922, 0.4395, 0.5616], ["Ta", 0.4279, 0.0544, 0.658], ["O", 0.9421, 0.2969, 0.393], ["Ta", 0.0485, 0.9247, 0.324], ["Ta", 0.4662, 0.4907, 0.2649], ["O", 0.7039, 0.3382, 0.5478], ["O", 0.1058, 0.915, 0.6026], ["O", 0.2203, 0.0313, 0.0218], ["O", 0.0441, 0.9085, 0.9175], ["Ta", 0.5248, 0.2631, 0.8913], ["Ta", 0.1612, 0.7732, 0.5422], ["O", 0.111, 0.508, 0.4155], ["O", 0.7933, 0.8613, 0.9892], ["O", 0.2381, 0.4414, 0.078], ["O", 0.5906, 0.1214, 0.3243], ["Ta", 0.1128, 0.3449, 0.086], ["O", 0.7238, 0.2523, 0.2114], ["O", 0.5126, 0.7253, 0.8951], ["O", 0.5676, 0.3648, 0.7451], ["O", 0.0149, 0.4333, 0.9835], ["O", 0.2817, 0.1191, 0.5975], ["Ta", 0.5492, 0.2409, 0.2108], ["O", 0.8185, 0.8263, 0.7423], ["Ga", 0.6002, 0.0808, 0.4795], ["Ta", 0.7836, 0.121, 0.2886], ["O", 0.4195, 0.576, 0.1259], ["O", 0.0257, 0.386, 0.2151], ["O", 0.8196, 0.033, 0.6812], ["Ta", 0.7225, 0.9, 0.6288], ["O", 0.6167, 0.5372, 0.2781], ["O", 0.12, 0.7888, 0.3716], ["O", 0.9387, 0.5815, 0.775], ["O", 0.513, 0.338, 0.3425], ["O", 0.2491, 0.9657, 0.2764], ["O", 0.6855, 0.5731, 0.697], ["O", 0.4415, 0.6463, 0.6654], ["Ga", 0.5516, 0.988, 0.1635], ["Ta", 0.8634, 0.2895, 0.5498], ["Ta", 0.8188, 0.1414, 0.802], ["O", 0.0046, 0.8819, 0.168], ["O", 0.1015, 0.0608, 0.4205], ["O", 0.3743, 0.3101, 0.9383], ["O", 0.7729, 0.1483, 0.4545], ["O", 0.5933, 0.8039, 0.6763], ["O", 0.6881, 0.9347, 0.463], ["O", 0.5586, 0.5078, 0.5057], ["O", 0.0045, 0.682, 0.5445], ["O", 0.3707, 0.4181, 0.5988], ["O", 0.5999, 0.0234, 0.6504], ["Ta", 0.9482, 0.8339, 0.0209], ["Ga", 0.8089, 0.6707, 0.7455], ["Ga", 0.3061, 0.5459, 0.7003], ["Ta", 0.5425, 0.3588, 0.5829], ["O", 0.1672, 0.2055, 0.1964], ["O", 0.4492, 0.0012, 0.489], ["O", 0.3063, 0.8147, 0.4825], ["O", 0.3416, 0.5026, 0.3748], ["O", 0.4483, 0.3678, 0.1476], ["O", 0.3272, 0.5384, 0.8592], ["Ga", 0.0182, 0.5454, 0.6385], ["Ga", 0.7492, 0.6112, 0.229], ["O", 0.19, 0.281, 0.4276], ["O", 0.563, 0.9203, 0.0233], ["Ga", 0.6565, 0.4985, 0.8373], ["O", 0.871, 0.5739, 0.3483], ["Ta", 0.5867, 0.6542, 0.5698], ["Ta", 0.2342, 0.425, 0.478], ["O", 0.755, 0.7291, 0.55], ["O", 0.5478, 0.4443, 0.9427], ["O", 0.9268, 0.1033, 0.9191], ["O", 0.215, 0.6808, 0.6637]]}, "structure_after_r2scan": {"lattice_angstrom": [[11.331, 0.03, -0.233], [0.03, 12.024, -0.211], [-0.233, -0.211, 11.006]], "sites_fractional": [["O", 0.5532, 0.1764, 0.5709], ["Ga", 0.063, 0.2259, 0.3095], ["Ta", 0.9022, 0.5351, 0.9507], ["O", 0.0268, 0.2224, 0.5847], ["Ga", 0.3756, 0.9119, 0.3764], ["Ga", 0.9716, 0.46, 0.3406], ["O", 0.7454, 0.6292, 0.8975], ["O", 0.6627, 0.1796, 0.8542], ["O", 0.5518, 0.2279, 0.0356], ["O", 0.4349, 0.1759, 0.7807], ["O", 0.3616, 0.9457, 0.7293], ["O", 0.8046, 0.4254, 0.8718], ["O", 0.943, 0.1425, 0.2247], ["Ta", 0.6407, 0.7749, 0.971], ["O", 0.8465, 0.2361, 0.7079], ["Ta", 0.0841, 0.0711, 0.9128], ["Ga", 0.8793, 0.7267, 0.4379], ["Ta", 0.1244, 0.1019, 0.5793], ["Ga", 0.2662, 0.0761, 0.1656], ["Ga", 0.6174, 0.8012, 0.358], ["O", 0.7565, 0.7463, 0.3114], ["O", 0.6406, 0.6878, 0.1031], ["O", 0.9339, 0.8706, 0.4062], ["O", 0.8469, 0.5417, 0.1059], ["O", 0.5019, 0.8801, 0.2754], ["Ga", 0.4177, 0.8049, 0.7476], ["Ta", 0.3975, 0.4845, 0.0236], ["O", 0.4277, 0.0992, 0.1611], ["O", 0.7329, 0.0089, 0.1893], ["O", 0.5403, 0.6789, 0.4123], ["O", 0.1186, 0.2243, 0.9502], ["O", 0.1847, 0.5018, 0.6582], ["O", 0.1125, 0.0658, 0.7483], ["O", 0.993, 0.6827, 0.9948], ["O", 0.9177, 0.4421, 0.5994], ["Ta", 0.4282, 0.0644, 0.6549], ["O", 0.9249, 0.3139, 0.3874], ["Ta", 0.0685, 0.919, 0.3378], ["Ta", 0.4918, 0.4855, 0.303], ["O", 0.708, 0.3383, 0.5264], ["O", 0.1291, 0.9308, 0.5554], ["O", 0.2026, 0.0218, 0.0198], ["O", 0.018, 0.9152, 0.9043], ["Ta", 0.5169, 0.2839, 0.8806], ["Ta", 0.1834, 0.7864, 0.546], ["O", 0.089, 0.4976, 0.4552], ["O", 0.8027, 0.8392, 0.0202], ["O", 0.2482, 0.437, 0.0916], ["O", 0.5871, 0.1063, 0.3092], ["Ta", 0.1255, 0.341, 0.0738], ["O", 0.7018, 0.2587, 0.2157], ["O", 0.5008, 0.7411, 0.8706], ["O", 0.5759, 0.369, 0.7337], ["O", 0.0316, 0.4365, 0.974], ["O", 0.2812, 0.1346, 0.5865], ["Ta", 0.5336, 0.2337, 0.2068], ["O", 0.7261, 0.8097, 0.7978], ["Ga", 0.6194, 0.0683, 0.4656], ["Ta", 0.7888, 0.1346, 0.273], ["O", 0.4303, 0.5745, 0.1682], ["O", 0.0371, 0.3751, 0.2136], ["O", 0.8139, 0.9984, 0.697], ["Ta", 0.696, 0.8881, 0.6519], ["O", 0.6461, 0.5084, 0.2701], ["O", 0.142, 0.7829, 0.3707], ["O", 0.9439, 0.6037, 0.7686], ["O", 0.5075, 0.3179, 0.3659], ["O", 0.2491, 0.97, 0.2868], ["O", 0.6744, 0.5752, 0.6819], ["O", 0.4198, 0.5884, 0.656], ["Ga", 0.5631, 0.9856, 0.1714], ["Ta", 0.8678, 0.3045, 0.5511], ["Ta", 0.8022, 0.1268, 0.8037], ["O", 0.0254, 0.8953, 0.1727], ["O", 0.0777, 0.0772, 0.4043], ["O", 0.371, 0.3387, 0.9298], ["O", 0.7816, 0.1304, 0.4468], ["O", 0.5436, 0.7858, 0.6365], ["O", 0.669, 0.9161, 0.4756], ["O", 0.5447, 0.4863, 0.4877], ["O", 0.0382, 0.6973, 0.5584], ["O", 0.3735, 0.3584, 0.5802], ["O", 0.5842, 0.9959, 0.6965], ["Ta", 0.9614, 0.8297, 0.0245], ["Ga", 0.801, 0.6736, 0.7382], ["Ga", 0.2886, 0.5882, 0.7496], ["Ta", 0.5397, 0.3349, 0.5581], ["O", 0.1797, 0.2074, 0.1859], ["O", 0.4517, 0.0102, 0.4858], ["O", 0.3351, 0.8074, 0.4869], ["O", 0.3291, 0.4938, 0.3818], ["O", 0.4567, 0.3752, 0.1675], ["O", 0.3233, 0.5728, 0.9076], ["Ga", 0.0276, 0.5547, 0.6259], ["Ga", 0.7493, 0.6117, 0.2158], ["O", 0.1821, 0.2913, 0.4161], ["O", 0.5721, 0.9085, 0.0272], ["Ga", 0.6638, 0.4918, 0.8303], ["O", 0.8832, 0.5858, 0.3505], ["Ta", 0.5493, 0.6296, 0.5767], ["Ta", 0.2389, 0.4205, 0.4885], ["O", 0.7887, 0.7466, 0.5817], ["O", 0.5533, 0.4544, 0.9458], ["O", 0.9163, 0.112, 0.9298], ["O", 0.2626, 0.738, 0.705]]}, "run_times": ["r²SCAN and HSE06 on the channel's crystal in our DFT code (8 atoms): 8 s on 16 vCPUs (Intel Xeon).", "melt, quench and vibrations of the glass with PET-MAD, 6 runs (105 atoms): 2,636 to 2,889 s each on 4 vCPUs (AMD EPYC).", "r²SCAN relaxation of the glass in our DFT code, 6 runs (105 atoms): 192 to 932 s each on 16 vCPUs (AMD EPYC, Intel Xeon).", "levels of the glass in our DFT code, once with HSE06 and twice with dielectric-dependent PBE0, 6 runs (105 atoms): 303 to 545 s each on 16 vCPUs (AMD EPYC, Intel Xeon).", "melt and quench of the insulator on the channel with PET-MAD, 10 runs (273 atoms): 771 to 1,525 s each on 16 vCPUs (AMD EPYC, Intel Xeon).", "r²SCAN relaxation of the stack in our DFT code, 10 runs (369 atoms): 169 to 576 s each on 16 vCPUs (AMD EPYC, Intel Xeon)."]}